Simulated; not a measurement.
{"formula": "Ac2O2(CN2)", "space_group": "P-3m1", "property": "effective masses", "method": {"name": "r²SCAN without spin–orbit coupling or phonons, as the bare bands' conductivity masses, averaged over each edge's carriers at 300 K", "program": "The DFT code and BoltzTraP2 26.3.1", "known_error": "In our tests against HSE06 with spin–orbit coupling, r²SCAN's mean masses were 8% off for the electrons of 12 semiconductors and 13% off for the holes of nine, which were mostly too light."}, "notes": ["A carrier's mass is the harmonic mean over directions.", "The distance to the next band is the least at one k-point, among the states within 0.1 eV of the edge.", "Spin–orbit coupling on its heavy atoms can change the masses markedly.", "The remaining notes are on the crystal's structure and ground state.", "The gap in r²SCAN is typically 20 to 30% too narrow, by our tests."], "structure": {"cell": {"a": 4.161, "c": 8.562}, "sites": [["Ac", "2d", "1/3", "2/3", 0.3141], ["C", "1a", 0, 0, 0], ["O", "2d", "1/3", "2/3", 0.6039], ["N", "2c", 0, 0, 0.1437]], "relaxed_in": "r²SCAN", "starting_structure": "a calculated one, made by putting other elements into a structure from the Materials Project or the Crystallography Open Database and relaxing it with the learned potential PET-OMat"}, "values": {"electron_mass_mₑ": 0.55, "electron_masses_by_direction_mₑ": {"in the ab plane": 0.51, "along c": 0.66}, "electron_density_of_states_mass_mₑ": 0.55, "effective_density_of_conduction_states_at_300_K_per_cm3": 1e+19, "conduction_bottom_at": "Γ", "distance_to_the_next_conduction_band_eV": 1.02, "hole_mass_mₑ": 1.8, "hole_masses_by_direction_mₑ": {"in the ab plane": 13, "along c": 0.66}, "hole_density_of_states_mass_mₑ": 12, "effective_density_of_valence_states_at_300_K_per_cm3": 1e+21, "valence_top_at": "M", "distance_to_the_next_valence_band_eV": 0.04}, "ground_state": {"method": "r²SCAN", "program": "dft", "energy_above_hull_meV_per_atom": 0, "magnetic_order": "none"}, "run_times": {"this_property": ["r²SCAN single point with band energies, 2 runs (7 atoms, 72 k-points): 4 s (bands at 1 k-point) and 5 s (bands at 58 k-points) on 4 vCPUs (AMD EPYC).", "r²SCAN single point with band energies, 4 runs (7 atoms, 72 k-points): from 8 s (bands at 290 k-points) to 12 s (bands at 320 k-points) on 16 vCPUs, summing to 38 s.", "BoltzTraP2, band interpolation and Boltzmann transport (7 atoms, 4 bands, 573 irreducible k-points): 8 s on 4 vCPUs (Intel Xeon).", "Together these used 11 vCPU-minutes."]}}